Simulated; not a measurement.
{"formula": "TiO(SO4)", "space_group": "C2/c", "property": "elastic stiffness", "method": {"name": "r²SCAN, from the stresses under strains of about 1% with the atoms relaxed, at 0 K", "program": "dft", "known_error": "In our tests of r²SCAN on semiconductors and insulators without moments, the bulk modulus was typically 6% from the measured one (167 crystals), and the shear modulus 4%, mostly too high (57)."}, "notes": ["The constants are the independent ones, in Voigt's notation, with x along a and y in the plane of a and b.", "The first three moduli are a polycrystal's, as Hill's means of Reuss's and Voigt's bounds, and they give the sound speeds and the Debye temperature. The hydrostatic bulk modulus is a single crystal's, in the limit of zero pressure. The minimum conductivity is Cahill's estimate of what vibrations alone would carry in the same solid fully disordered, at high temperature, and isn't the crystal's.", "An elastically stable crystal can still have unstable vibrations.", "The remaining notes are on the crystal's structure and ground state.", "In a wide-gap oxide of Ti, V, Nb, Ta, Mo or W, the gap in r²SCAN is typically 0 to 15% below the measured edge of absorption, by our tests."], "caution": "Some of these results are doubtful; see the notes after them.", "values": {"bulk_modulus_GPa": 72.1, "shear_modulus_GPa": 47.8, "young_modulus_GPa": 117, "poisson_ratio": 0.23, "elastically_stable": true, "elastic_constants_GPa": {"C11": 148, "C12": 59.8, "C13": 38.6, "C22": 171, "C23": 53.1, "C33": 141, "C44": 59.9, "C55": 44.9, "C66": 56.8, "C15": -34.3, "C25": -39.8, "C35": -26.5, "C46": -29.4}, "density_g_per_cm3": 3.16, "hydrostatic_bulk_modulus_GPa": 59.4, "bulk_modulus_bounds_GPa": [59.4, 84.8], "shear_modulus_bounds_GPa": [42.7, 52.9], "universal_anisotropy_index": 1.6, "bulk_over_shear_modulus": 1.51, "young_moduli_along_x_y_z_GPa": [115, 123, 118], "linear_compressibilities_along_x_y_z_per_TPa": [6.15, 4.76, 5.95], "longitudinal_sound_speed_km_per_s": 6.56, "transverse_sound_speed_km_per_s": 3.89, "mean_sound_speed_km_per_s": 4.31, "debye_temperature_K": 560, "minimum_lattice_thermal_conductivity_W_per_m_K": 1.5}, "measured": ["Measured on TiOSO4 (orthorhombic, Pmn21): density 2.96 g/cm³.", "Measured on TiOSO4 (phase not stated): density 2.96 g/cm³."], "structure": {"cell": {"a": 5.145, "b": 13.783, "c": 9.489, "beta": 89.94}, "sites": [["Ti", "4c", 0.25, 0.25, 0], ["Ti", "4e", 0, 0.0887, 0.25], ["S", "8f", 0.2499, 0.3919, 0.4331], ["O", "8f", 0.0092, 0.3481, 0.0851], ["O", "8f", 0.0515, 0.1851, 0.5912], ["O", "8f", 0.201, 0.1709, 0.1566], ["O", "8f", 0.2219, 0.0313, 0.6698], ["O", "8f", 0.2268, 0.0699, 0.4216]], "relaxed_in": "r²SCAN", "starting_structure": "a calculated one from the Materials Project"}, "ground_state": {"method": "r²SCAN", "program": "dft", "energy_above_hull_meV_per_atom": 0, "magnetic_order": "none"}, "notes_on_the_results": {"notes": ["The crystal is so anisotropic that its polycrystal's bulk modulus, and what follows from that, is only a rough guide."]}, "run_times": {"this_property": ["r²SCAN relaxation in a fixed cell for the elastic constants, 9 runs (28 atoms, 72 k-points): from 11 s (1 step) to 38 s (6 steps) on 16 vCPUs (AMD EPYC), summing to 4.1 min."]}}